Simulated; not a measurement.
{"formula": "CsAuI3", "space_group": "I4/mmm", "property": "the gap in a hybrid whose exact exchange follows the crystal's screening at every distance", "method": {"name": "a range-separated dielectric-dependent hybrid, starting from the crystal as relaxed in r²SCAN+rVV10", "program": "dft", "run_in": "DD-RSH-CAM", "by_quantity": ["band gap: DD-RSH-CAM; without spin–orbit coupling, which may invert its bands"], "in_general": "DD-RSH-CAM (Chen et al., 2018, Phys. Rev. Materials 2, 073803) has full exact exchange at short range, and at long range a share 1/ε∞, by r²SCAN. Elements beyond Ni bring spin–orbit coupling, except beside some lanthanides. Zero-point motion is omitted. On 37 semiconductors without O or Cu, at measured cells, its mean error was 0.16 eV, and plain HSE06's 0.22. Many oxides' gaps are 0.5 to 1 eV too wide. The DFT code gives the permittivity, the screening and the levels. Our own scripts fit the range, and find the band edges, taking levels between the k-mesh's points from a like hybrid of shorter range.", "caveats": ["Where a band edge is made of d levels whose shell isn't full, DD-RSH-CAM's gap can be far too wide: by 1 to 3 eV in the monoxides from MnO to NiO (Liu et al., 2020, J. Phys.: Condens. Matter 32, 015502). In our tests it is 0.7 eV too wide in TiO₂, whose shell is empty, and in LiCoO₂, whose cobalt has no moment, it is 6.5 eV where HSE06 gives 4.2."]}, "notes": ["Where a band edge is made of d levels whose shell isn't full, DD-RSH-CAM's gap can be far too wide: by 1 to 3 eV in the monoxides from MnO to NiO (Liu et al., 2020, J. Phys.: Condens. Matter 32, 015502). In our tests it is 0.7 eV too wide in TiO₂, whose shell is empty, and in LiCoO₂, whose cobalt has no moment, it is 6.5 eV where HSE06 gives 4.2."], "caution": "Some of these results are doubtful; see the notes after them.", "values": {"band_gap_by_DD-RSH-CAM_in_eV": null, "excess_of_the_least_direct_gap_over_the_band_gap_by_DD-RSH-CAM_in_eV": null, "electronic_permittivity_by_r²SCAN": 11.81, "inverse_range_of_the_screening_in_Å⁻¹": 1.06}, "structure": {"cell": {"a": 8.216, "c": 11.992}, "sites": [["Cs", "4d", 0, 0.5, 0.25], ["Au", "2a", 0, 0, 0], ["Au", "2b", 0, 0, 0.5], ["I", "4e", 0, 0, 0.2183], ["I", "8h", 0.2689, 0.2689, 0]], "relaxed_in": "r²SCAN+rVV10", "starting_structure": "a measured one from the Crystallography Open Database"}, "notes_on_the_results": {"notes": ["The DFT code calculated the crystal as relaxed in r²SCAN+rVV10, with no atom moved, and made its orbitals self-consistent in the dielectric-dependent hybrid DD-RSH-CAM. Here its share of exact exchange falls from 100% at short range to 8.5% at long range, and the rest is PBE's. The share is half way down when two electrons are 0.45 Å apart.", "The share at long range is the inverse of the electronic permittivity, which by perturbation theory in r²SCAN is 11.8, the mean of the principal values 4.9, 15.2 and 15.2. One share is a rough description of screening that differs so much by direction.", "The inverse range, μ = 1.06 Å⁻¹, is fitted to the screening, as calculated at 1718 wavevectors in the random-phase approximation on r²SCAN's bands.", "Band gap in DD-RSH-CAM, without spin–orbit coupling: 0.85 eV, indirect, from a point near k = (0.4, 0, 0) to a point near k = (0.49, 0, 0.01). At their nearest, the two edges' k-points lie 0.07 Å⁻¹ apart. The least direct gap is 0.89 eV, at a point near k = (0.45, 0, 0). Here k is in the reciprocal axes of the conventional cell.", "The gap with the coupling isn't given. With the coupling, r²SCAN's gap is 0.49 eV, but it may be one between inverted bands, which this hybrid would misjudge. In an ordinary gap the coupling makes about the same change in r²SCAN and in the hybrid, and that couldn't be shown here."], "on_the_method": {"caveats": ["The gap with the coupling isn't given. With the coupling, r²SCAN's gap is 0.49 eV, but it may be one between inverted bands, which this hybrid would misjudge."]}}, "run_times": {"this_calculation": ["r²SCAN DFPT permittivity and Born charges with their ground state (10 atoms, 5×5×5 k-mesh, 9×9×9 k-mesh for the density and further k-points of its own for the field's response): 91 s on 16 vCPUs (AMD EPYC).", "RPA@r²SCAN dielectric matrix at one q-point with its ground state (10 atoms, 1 k-point, 1,689 empty bands, 150 eV screening cutoff): 21 s on 16 vCPUs (AMD EPYC).", "DD-RSH-CAM single point (10 atoms, 75 k-points): 91 s on 16 vCPUs (AMD EPYC).", "DD-RSH-CAM's screened stand-in single point with band energies (10 atoms, 75 k-points, bands at 6 k-points): 9.2 min on 16 vCPUs (Intel Xeon).", "r²SCAN+SOC single point with band energies (10 atoms, 3×3×3 k-mesh, with a search for the band edges over many further k-points): 9 s on 16 vCPUs (AMD EPYC).", "Together these used 3.4 vCPU-hours."]}}